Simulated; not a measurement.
{"formula": "ZrNbAg2Ge4", "space_group": "P4mm", "property": "Bader charges", "method": {"name": "r²SCAN, with Bader's analysis of the density", "program": "our DFT code", "known_error": "In our tests on over 100 crystals, our DFT code's and VASP's mean charges of an element differed by 0.01 e in the median, and by about 0.3 e at most, in perchlorates, where our DFT code's match a calculation with all the electrons."}, "notes": ["Sites are numbered by element in the order of the structure's list, and are given only where an element's atoms differ by 0.05 e or more.", "A Bader charge is not an oxidation state: in a salt it's usually smaller, and in an alloy it also counts how the atoms share the space.", "Our own script averages the atoms' charges, and gives any maximum of the density on a bond between two like atoms of a non-metal or metalloid to those atoms.", "Electrons between the atoms, as in an electride, count as an atom's unless the density has a maximum there."], "values": {"mean_charges_e": {"Zr": 1.49, "Nb": 1.07, "Ag": -0.17, "Ge": -0.56}, "charges_of_unlike_sites_e": {"Ge1": -0.53, "Ge2": -0.76, "Ge3": -0.47}, "mean_basin_volumes_Å3": {"Zr": 14.5, "Nb": 15.5, "Ag": 16.8, "Ge": 18.9}}, "structure": {"cell": {"a": 3.794, "c": 9.682}, "sites": [["Zr", "1a", 0, 0, 0], ["Nb", "1b", 0.5, 0.5, 0.4354], ["Ag", "2c", 0.5, 0, 0.7162], ["Ge", "1a", 0, 0, 0.5121], ["Ge", "1b", 0.5, 0.5, 0.9224], ["Ge", "2c", 0.5, 0, 0.2256]], "relaxed_in": "r²SCAN", "starting_structure": "a calculated one from the Open Quantum Materials Database"}, "ground_state": {"method": "r²SCAN", "program": "our DFT code", "energy_above_hull_meV_per_atom": 104, "magnetic_order": "none"}, "run_times": {"this_property": ["Our DFT code, r²SCAN single point with Bader charges (8 atoms, 648 k-points): 51 s on 4 vCPUs (Intel Xeon)."]}}